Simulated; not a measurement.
{"formula": "FeNi3Pd4", "space_group": "C2/m", "property": "relaxed structure and formation energy", "method": {"name": "r²SCAN", "program": "dft", "known_error": "On magnetic metals in our tests, it missed measured formation enthalpies by 0.08 eV per atom and volumes by 2% on average. Its competing phases and elements may have used any of our builds. Put on one zero, their energies agreed within 0.13 meV per atom in nine of ten, but about one magnetic run in fifty ended in another state."}, "notes": ["A learned potential took the relaxation's first steps, and DFT finished it. No distortion of lower symmetry was looked for, except any that an order of spins or orbitals brings, so the crystal may be unstable against one.", "The hull is built from a list of measured and predicted phases of these elements, in the same method. Most of those were relaxed by a learned potential and then loosely by DFT, which in a few left the potential's cell as it was.", "In our tests the cohesive energies of 22 transition metals missed by 0.4 eV per atom on average, and a compound carries its elements' errors in proportion.", "The states at the Fermi level are averaged over about 0.1 eV.", "A label such as Ni1 counts that element's sites, in the structure's order.", "The formation energy is relative to ferromagnetic bcc Fe, ferromagnetic fcc Ni and fcc Pd (ferromagnetic in r²SCAN, unlike the real metal; the moments lower that metal by about 10 meV per Pd atom).", "Our list of phases has no other structure of this formula, so none was compared.", "r²SCAN puts the magnetic metals Cr, Fe and Co too low in energy beside many of their compounds, so one that has been made can seem unstable, most of all where that element is among its competing phases. In our tests, the formation energies of CoSb, Co₂P, Zr₂Co, HfCo₂, FeGe, FeSi and Cr₃Si lay about 0.1 to 0.2 eV per atom above measured ones, but those of Pt's alloys with Cr or Fe (CrPt₃, FePt, FePt₃ and Fe₃Pt) lay about as far below.", "r²SCAN can give a metal moments that are too large, or that the real one lacks, and can choose the wrong order."], "values": {"formation_energy_eV_per_atom": -0.034, "energy_above_hull_meV_per_atom": 68, "cohesive_energy_eV_per_atom": 4.41, "band_gap_eV": 0.0, "states_at_fermi_level_per_eV_per_atom": 0.91, "unenhanced_sommerfeld_coefficient_mJ_per_K2_per_mol_of_atoms": 2.15, "density_g_per_cm3": 10.41, "volume_Å3_per_atom": 13.11, "magnetic_order": "ferromagnetic", "kind_of_order_is_decided_in_this_method": true, "net_moment_μB_per_formula_unit": 7.15, "dimensions_of_bonding": 3, "is_polar": false, "nearest_neighbours_Å": {"Ni–Pd": 2.61, "Fe–Pd": 2.62}, "neighbours": {"Fe": "8 Pd (4 at 2.62 and 4 at 2.63 Å) and 4 Ni at 2.70 Å [cuboctahedron]", "Ni1": "8 Pd (4 at 2.62 and 4 at 2.63 Å) and 4 Ni at 2.70 Å [cuboctahedron]", "Ni2": "8 Pd (3 at 2.61, 4 at 2.63 and 1 at 2.64 Å), 2 Ni at 2.70 Å and 2 Fe at 2.70 Å [cuboctahedron]", "Pd1": "5 Ni (1 at 2.62 and 4 at 2.63 Å), 3 Fe (1 at 2.62 and 2 at 2.63 Å) and 4 Pd (2 at 2.69 and 2 at 2.71 Å) [cuboctahedron]", "Pd2": "7 Ni at 2.61 to 2.64 Å, 1 Fe at 2.62 Å and 4 Pd (2 at 2.69 and 2 at 2.71 Å) [cuboctahedron]"}, "shortest_distances_of_other_pairs_Å": {"Fe–Fe": 3.82}, "lowest_mixture_of_other_formulas": [{"formula": "FeNiPd4", "space_group": "Cmmm", "share_of_atoms": 0.75, "formation_energy_eV_per_atom": -0.137, "structure_is_by_analogy": true}, {"formula": "Ni", "share_of_atoms": 0.25}], "energy_above_that_mixture_meV_per_atom": 68}, "structure": {"cell": {"a": 8.157, "b": 3.818, "c": 7.629, "beta": 117.99}, "sites": [["Fe", "2a", 0, 0, 0], ["Ni", "2c", 0, 0, 0.5], ["Ni", "4i", 0.4987, 0, 0.7491], ["Pd", "4i", 0.2492, 0, 0.875], ["Pd", "4i", 0.2491, 0, 0.3755]], "relaxed_in": "r²SCAN", "before_relaxation": {"source": "a calculated one from the Alexandria database", "space_group": "C2/m", "cell": {"a": 8.253, "b": 3.844, "c": 7.669, "beta": 117.71}, "sites": [["Fe", "2a", 0, 0, 0], ["Ni", "2c", 0, 0, 0.5], ["Ni", "4i", 0.4995, 0, 0.7516], ["Pd", "4i", 0.2489, 0, 0.8738], ["Pd", "4i", 0.2507, 0, 0.3755]]}}, "run_times": {"relaxation_and_ground_state": ["The learned potential PET-OMat, first guess at the structure, which DFT may not use (8 atoms): 13 s on 4 vCPUs (AMD EPYC).", "r²SCAN single point, 2 runs (8 atoms): 16 s (108 k-points, spin-polarised) and 16 s (450 k-points, light settings) on 4 vCPUs (AMD EPYC).", "r²SCAN single point, 13 runs (spin-polarised): from 12 s (8 atoms, 450 k-points, light settings) to 2.1 min (32 atoms, 216 k-points) on 16 vCPUs (AMD EPYC), summing to 8.1 min.", "r²SCAN relaxation, 5 runs (spin-polarised): from 27 s (8 atoms, 400 k-points, 5 steps) to 2.1 min (32 atoms, 120 k-points, 5 steps) on 16 vCPUs (AMD EPYC), summing to 4.6 min.", "r²SCAN single point with band energies, 2 runs (8 atoms, 882 k-points, bands at 307 k-points, spin-polarised): 34 to 35 s each on 16 vCPUs (AMD EPYC).", "Together these used 3.8 vCPU-hours."]}}